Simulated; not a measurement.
{"formula": "SrLaIn", "space_group": "P3m1", "property": "relaxed structure and formation energy", "method": {"name": "r²SCAN", "program": "dft", "known_error": "On alloys and other crystals with few anions or none in our tests, it missed measured formation enthalpies by 0.05 eV per atom and volumes by 1.5% on average. Its competing phases and elements may have used any of our builds. Put on one zero, their energies agreed within 0.13 meV per atom in nine of ten, but about one magnetic run in fifty ended in another state."}, "notes": ["A learned potential took the relaxation's first steps, and DFT finished it. No distortion of lower symmetry was looked for, except any that an order of spins or orbitals brings, so the crystal may be unstable against one.", "The hull is built from a list of measured and predicted phases of these elements, in the same method. Most of those were relaxed by a learned potential and then loosely by DFT, which in a few left the potential's cell as it was.", "A label such as Sr1 counts that element's sites, in the structure's order.", "The formation energy is relative to fcc Sr (ferromagnetic in r²SCAN, unlike the real metal; the moments lower that metal by about 8 meV per Sr atom), double hcp La and tetragonal In."], "caution": "Some of these results are doubtful; see the notes after them.", "values": {"formation_energy_eV_per_atom": -0.428, "energy_above_hull_meV_per_atom": 73, "cohesive_energy_eV_per_atom": 3.14, "band_gap_eV": 0.0, "states_at_fermi_level_per_eV_per_atom": 0.2, "unenhanced_sommerfeld_coefficient_mJ_per_K2_per_mol_of_atoms": 0.47, "density_g_per_cm3": 5.33, "volume_Å3_per_atom": 35.46, "magnetic_order": "none", "dimensions_of_bonding": 3, "is_polar": true, "nearest_neighbours_Å": {"La–In": 3.27, "Sr–In": 3.28, "Sr–Sr": 3.77}, "neighbours": {"Sr1": "3 Sr at 3.77 Å, 6 In (3 at 3.80 and 3 at 3.90 Å) and 5 La (1 at 3.82, 1 at 3.86 and 3 at 3.87 Å)", "Sr2": "5 In (3 at 3.28, 1 at 3.81 and 1 at 3.86 Å), 3 Sr at 3.77 Å and 3 La at 3.82 Å", "La1": "6 In (3 at 3.69 and 3 at 3.77 Å), 3 La at 3.70 Å and 5 Sr (4 at 3.82 and 1 at 3.86 Å)", "La2": "5 In (3 at 3.27, 1 at 3.46 and 1 at 4.21 Å), 3 La at 3.70 Å and 3 Sr at 3.87 Å", "In1": "6 La (3 at 3.27 and 3 at 3.77 Å) and 5 Sr (3 at 3.80, 1 at 3.81 and 1 at 3.86 Å)", "In2": "6 Sr (3 at 3.28 and 3 at 3.90 Å) and 5 La (1 at 3.46, 3 at 3.69 and 1 at 4.21 Å)"}, "lowest_mixture_of_other_formulas": [{"formula": "La5In3", "space_group": "I4/mcm", "share_of_atoms": 0.524, "formation_energy_eV_per_atom": -0.547, "structure_is_by_analogy": true}, {"formula": "Sr28In11", "space_group": "Imm2", "share_of_atoms": 0.464, "formation_energy_eV_per_atom": -0.388, "structure_is_from": "the Materials Project"}, {"formula": "LaIn", "space_group": "I4/mmm", "share_of_atoms": 0.012, "formation_energy_eV_per_atom": -0.66, "structure_is_from": "our own calculations"}], "energy_above_that_mixture_meV_per_atom": 46}, "structure": {"cell": {"a": 5.659, "c": 7.671}, "sites": [["Sr", "1a", 0, 0, 0], ["Sr", "1b", "1/3", "2/3", 0.245], ["La", "1a", 0, 0, 0.5026], ["La", "1c", "2/3", "1/3", 0.7292], ["In", "1b", "1/3", "2/3", 0.7481], ["In", "1c", "2/3", "1/3", 0.2786]], "relaxed_in": "r²SCAN", "before_relaxation": {"source": "a calculated one from the Alexandria database", "space_group": "P3m1", "cell": {"a": 5.684, "c": 7.579}, "sites": [["Sr", "1a", 0, 0, 0], ["Sr", "1b", "1/3", "2/3", 0.2445], ["La", "1a", 0, 0, 0.5034], ["La", "1c", "2/3", "1/3", 0.7365], ["In", "1b", "1/3", "2/3", 0.7431], ["In", "1c", "2/3", "1/3", 0.2766]]}}, "notes_on_the_results": {"notes": ["The states at the Fermi level are averaged over about 0.1 eV. Its bands overlap so little that this average may be what gives it most of them, so they and the Sommerfeld coefficient are only rough.", "The crystal lies 73 meV per atom above another structure of this formula, one from OQMD in space group Pnma. That structure has a formation energy of −0.500 eV per atom and 35.0 Å³ per atom, and is listed with 12 atoms in its primitive cell. On its own mesh of k-points, that structure's gap is zero in r²SCAN.", "No lower state came from starting with parallel or opposed spins.", "It has no gap, as the valence and conduction bands overlap, by at least 0.15 eV."]}, "run_times": {"relaxation_and_ground_state": ["The learned potential PET-MAD, first guess at the structure, which DFT may not use (6 atoms): 16 s on 4 vCPUs (AMD EPYC).", "r²SCAN single point, 6 runs (6 atoms): from 15 s (288 k-points, light settings) to 25 s (240 k-points, spin-polarised, light settings) on 4 vCPUs (Intel Xeon), summing to 1.9 min.", "r²SCAN single point, 3 runs (12 atoms, spin-polarised, light settings): from 14 s to 31 s (both of those: 144 k-points) on 16 vCPUs (Intel Xeon), summing to 71 s.", "r²SCAN relaxation, 2 runs (6 atoms, 240 k-points): 21 s (3 steps) and 66 s (6 steps) on 4 vCPUs (Intel Xeon).", "r²SCAN relaxation (6 atoms, 525 k-points, 5 steps): 23 s on 16 vCPUs (Intel Xeon).", "r²SCAN single point with band energies, 3 runs (6 atoms, 240 k-points): from 19 s (bands at 31 k-points) to 79 s (bands at 133 k-points) on 4 vCPUs (Intel Xeon), summing to 2.0 min.", "r²SCAN single point with band energies (6 atoms, 240 k-points, bands at 398 k-points): 31 s on 16 vCPUs (Intel Xeon).", "Together these used 56 vCPU-minutes."]}}